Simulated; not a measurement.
{"formula": "AgTeF5", "space_group": "C2/c", "property": "Bader charges", "method": {"name": "r²SCAN, with Bader's analysis of the density", "program": "our DFT code", "known_error": "In our tests on over 100 crystals, our DFT code's and VASP's mean charges of an element differed by 0.01 e in the median, and by about 0.3 e at most, in perchlorates, where our DFT code's match a calculation with all the electrons."}, "notes": ["A Bader charge is not an oxidation state: in a salt it's usually smaller, and in an alloy it also counts how the atoms share the space.", "Our own script averages the atoms' charges, and gives any maximum of the density on a bond between two like atoms of a non-metal or metalloid to those atoms.", "The values leave out spin–orbit coupling.", "The remaining notes are on the crystal's structure and ground state.", "r²SCAN puts Cu's and Ag's filled d levels too high, so such a compound's gap is typically 1 to 2 eV too narrow, and can close."], "caution": "The crystal's structure or ground state is in some doubt; see the notes after the results.", "values": {"mean_charges_e": {"Ag": 0.84, "Te": 2.77, "F": -0.72}, "mean_basin_volumes_Å3": {"Ag": 21.1, "Te": 13.5, "F": 16.8}}, "structure": {"cell": {"a": 9.435, "b": 6.763, "c": 8.629, "beta": 114.83}, "sites": [["Ag", "4e", 0, 0.4801, 0.25], ["Te", "4a", 0, 0, 0], ["F", "4e", 0, 0.0446, 0.25], ["F", "8f", 0.0453, 0.2949, 0.9967], ["F", "8f", 0.2316, 0.0624, 0.6171]], "relaxed_in": "r²SCAN", "starting_structure": "a calculated one from the Alexandria database"}, "ground_state": {"method": "r²SCAN", "program": "our DFT code", "energy_above_hull_meV_per_atom": 174, "magnetic_order": "none"}, "notes_on_the_results": {"notes": ["The basins leave out 5% of the cell, where the density is under 0.001 electrons per bohr³.", "The remaining notes are on the crystal's structure and ground state.", "The crystal's relaxation moved far from the starting structure.", "The crystal lies 174 meV per atom above another structure of this formula, one built by analogy with a form of TlTeF₅, in space group Pnma."]}, "run_times": {"this_property": ["Our DFT code, r²SCAN single point with Bader charges (14 atoms, 180 k-points): 14 s on 16 vCPUs (AMD EPYC)."]}}